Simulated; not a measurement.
{"material": "amorphous SiO₂/largely crystalline HfO₂ with an oxide layer of 75% Ho and 25% Gd", "family": "dipole layers between amorphous silica and largely crystalline hafnia", "design": {"dopant": "Ho", "codopant": "Gd", "share": 25}, "added_cations_1e14_per_cm2": {"Gd": 1.81, "Ho": 5.44}, "method": "Learned potentials made this structure. NEP89 quenched the two films, and PET-MAD relaxed them, and then, with every mass set to 25 u, melted the middle of the stack at 5000 K, held it at 3200 K for 4.5 ps, cooled it to 1400 K in 9 ps and then to 100 K, and relaxed it. r²SCAN in VASP at 420 eV (PAW, Γ point, dipole correction) then relaxed it for up to 12 steps, towards 0.12 eV/Å. Atoms tagged 0 stayed where the potentials put them, and those tagged 2 moved as one body. A threshold shift is the vacuum step of a blank, which is the same stack with a layer of HfO₂, less this stack's. The learned potential is poor for open 4f shells, so it melted Y in place of Gd, and only the DFT relaxation tells the two apart. There Gd is trivalent, with its 4f electrons held in the core, so their levels are left out of the gap. The learned potential is poor for open 4f shells, so it melted Y in place of Ho, and only the DFT relaxation tells the two apart. There Ho is trivalent, with its 4f electrons held in the core, so their levels are left out of the gap. Our DFT code has no PAW file of Eu, Gd or Yb with 4f in the core, so VASP calculated these cells. The undoped ones are our DFT code's.", "check_against_measurements": "This method missed its check: for six elements, differences between mean shifts were 0.32 V off, where 0.25 was allowed and predicting no change gives 0.44. That supports a large change's direction, and not its size. The other quantities are unchecked. Measured with Gd alone, in other stacks: about −0.35 V from a cap of unknown dose, though +0.11 V without the gate's silicon overlayer (Caraveo-Frescas et al., Applied Physics Letters, 2012). No measured shift was compared for Ho.", "limits": "There is no silicon channel, gate metal or fixed charge, and the layer was put at the interface by hand. The potentials have no explicit long-range electrostatics. PET-MAD's energies favour large dipoles more than r²SCAN's do, so it probably exaggerates differences between layers. The slab's free faces can set its gap. The melt's height is fixed by an assumed volume for each oxide, which the added thickness mostly repeats.", "note": "This is one small glass. Its step scatters from glass to glass by 0.6 to 1.2 V, depending on the layer, so only the mean of many is a prediction. A state's shares are of its weight inside VASP's PAW spheres, and another division would give other shares.", "caution": "Some of these results are doubtful; see the notes after them.", "zero_of_the_shifts": "The blank only adds HfO₂ to HfO₂, which should shift nothing, yet its vacuum step lies 0.26 ± 0.05 V from that of the stack with no layer, for an unknown cause. So the zero of these shifts is unsure by about that much, and those from the blank were mostly more negative than the measured ones. This layer's mean shift is negative from the blank and positive from the stack with no layer, so the calculation doesn't show which way it moves a threshold.", "threshold_shift_of_all_cells_V": {"mean": -0.245, "standard_error": 0.076, "cells": 127, "mean_from_the_stack_with_no_layer": 0.015}, "r2SCAN": {"vacuum_step_hafnia_less_silica_eV": -1.38, "slab_gap_eV": 3.749, "highest_filled_state_shares": {"O": 0.93, "Si": 0.01, "Hf": 0.0, "Ho": 0.03, "Gd": 0.03}, "lowest_empty_state_shares": {"O": 0.14, "Si": 0.0, "Hf": 0.86, "Ho": 0.0, "Gd": 0.0}, "threshold_shift_V": 0.833, "largest_force_left_eV_per_angstrom": 0.102, "dopants": {"Gd": {"effective_coordination_number": 4.45, "oxygen_bond_angstrom": 2.204, "share_of_its_oxygens_on_Si": 1.0, "share_of_its_oxygens_on_Hf": 0.0}, "Ho": {"effective_coordination_number": 5.07, "oxygen_bond_angstrom": 2.257, "share_of_its_oxygens_on_Si": 0.64, "share_of_its_oxygens_on_Hf": 0.5}}, "Si_O_Si_bridges": 36, "oxygens_on_one_Si": 23, "O_O_bonds": 0}, "structure_from_the_learned_potentials": {"cell_angstrom": [10.5, 10.5, 29.0], "elements": "O O Si Si O O O O O Si O O O Si Si Si O O Si O Si O O Si O Si O Si O O O O O O O Si Si O Si O Si Si Si O O O Si Si O Si O O O O Si O O Si O O O O O O Si O O O O O Si O Hf O O O O Hf Hf Hf O O O O O Hf O Hf O Hf O O O O Hf Hf O O Hf O O O Hf Hf Hf O O O O Hf O O Hf O O Hf Hf O O O O O O O O Hf O Hf O O O O Hf O O O Hf Hf O Hf O O Hf O O O O O O Ho Gd O Ho O O Ho Ho Ho O Gd O O Ho O", "tags": "01011100010100111110101100111011011000000010000101000001101110110101001122121222111121212111222212121112122211222112112212211112111212212221121211111111111111111111", "positions_angstrom": [[4.548, 9.423, 6.162], [9.847, 3.479, 9.352], [1.286, 8.733, 8.771], [0.666, 2.364, 9.731], [8.811, 9.183, 14.313], [7.164, 10.065, 16.384], [8.358, 1.677, 8.332], [8.595, 7.397, 7.625], [8.01, 4.345, 7.437], [4.394, 5.48, 10.005], [7.079, 8.586, 5.672], [10.197, 9.71, 12.304], [4.397, 6.359, 8.549], [4.321, 5.8, 7.052], [5.486, 8.015, 13.336], [6.383, 0.417, 13.717], [8.826, 8.453, 10.079], [0.918, 8.004, 17.631], [1.475, 7.516, 16.106], [0.946, 1.65, 8.314], [9.34, 7.34, 9.068], [2.76, 8.645, 8.083], [5.989, 1.482, 9.566], [8.136, 2.709, 15.137], [8.089, 6.135, 5.446], [7.242, 4.876, 6.093], [1.687, 8.757, 15.126], [4.555, 2.327, 9.563], [5.375, 5.788, 11.226], [6.336, 0.711, 5.19], [4.559, 8.59, 12.191], [2.826, 5.627, 10.477], [6.229, 2.314, 7.229], [1.451, 9.538, 10.183], [2.322, 4.593, 12.87], [0.662, 1.818, 6.703], [0.393, 9.435, 6.096], [3.767, 2.085, 8.164], [6.037, 2.273, 5.632], [2.039, 2.406, 6.127], [8.977, 3.139, 7.901], [6.831, 1.205, 8.23], [0.815, 10.413, 11.406], [0.237, 0.528, 5.797], [6.647, 10.227, 7.609], [4.456, 2.57, 5.491], [3.451, 2.866, 6.746], [9.359, 4.74, 10.612], [1.895, 8.942, 5.654], [1.838, 4.692, 11.356], [9.952, 2.892, 6.618], [6.951, 3.549, 5.12], [3.434, 4.455, 7.029], [9.718, 8.455, 5.503], [8.378, 7.651, 6.038], [4.77, 3.92, 9.633], [1.731, 3.327, 10.4], [3.227, 8.516, 6.509], [1.876, 0.264, 12.595], [5.959, 9.37, 14.309], [6.898, 7.288, 12.935], [3.613, 6.975, 6.182], [8.438, 4.151, 14.474], [4.739, 7.163, 14.5], [6.135, 9.835, 6.112], [8.886, 5.882, 9.616], [0.512, 7.299, 8.948], [2.987, 6.918, 16.504], [0.296, 9.447, 7.709], [5.799, 5.492, 6.486], [8.438, 9.147, 15.875], [0.148, 1.264, 10.763], [1.52, 0.153, 22.35], [5.355, 8.907, 21.871], [8.615, 9.155, 18.947], [0.152, 0.156, 23.823], [9.408, 6.859, 19.609], [9.357, 1.902, 23.45], [1.519, 7.153, 22.349], [9.357, 8.901, 23.453], [1.423, 3.839, 20.18], [4.264, 0.262, 16.609], [3.779, 0.024, 19.94], [0.372, 3.13, 17.708], [5.4, 7.156, 23.829], [7.808, 7.028, 18.398], [8.212, 0.152, 23.878], [5.269, 5.532, 19.83], [2.632, 1.903, 22.066], [10.258, 4.945, 19.701], [3.312, 2.081, 18.653], [6.021, 1.804, 18.241], [0.153, 7.155, 23.823], [8.212, 3.653, 23.877], [4.104, 8.901, 23.454], [6.769, 7.153, 22.355], [5.188, 4.153, 14.317], [0.105, 5.408, 21.866], [2.782, 0.181, 17.954], [7.88, 1.903, 22.067], [0.252, 5.141, 11.311], [0.816, 0.003, 18.975], [2.254, 3.724, 18.144], [1.52, 3.653, 22.349], [4.942, 8.84, 19.826], [8.211, 7.152, 23.88], [5.4, 0.154, 23.828], [7.881, 5.404, 22.066], [6.469, 5.426, 18.241], [4.919, 1.708, 19.871], [7.883, 8.902, 22.067], [5.401, 3.654, 23.829], [4.104, 5.402, 23.455], [8.858, 5.084, 17.791], [8.726, 3.777, 19.997], [4.105, 1.901, 23.456], [7.298, 0.069, 18.325], [6.097, 8.592, 18.176], [0.105, 8.907, 21.866], [5.354, 5.407, 21.872], [1.377, 7.328, 20.201], [0.152, 3.654, 23.822], [2.959, 3.654, 23.877], [9.613, 2.188, 15.639], [1.571, 0.828, 16.478], [7.496, 3.512, 18.467], [6.015, 3.596, 20.103], [6.769, 0.152, 22.356], [6.343, 0.096, 20.174], [6.576, 7.147, 20.216], [8.24, 7.669, 16.53], [2.96, 0.152, 23.878], [2.57, 6.868, 18.619], [0.105, 1.908, 21.864], [2.633, 8.903, 22.063], [8.577, 1.586, 18.387], [9.356, 5.402, 23.451], [6.768, 3.653, 22.355], [5.353, 1.908, 21.871], [10.344, 1.208, 17.423], [3.472, 8.752, 18.215], [2.959, 7.152, 23.876], [0.001, 8.654, 19.455], [2.632, 5.403, 22.065], [3.747, 1.635, 10.727], [7.125, 3.013, 16.39], [9.723, 9.988, 16.47], [3.096, 3.722, 16.258], [6.744, 0.034, 12.209], [6.652, 5.022, 12.813], [8.203, 8.909, 12.058], [0.766, 6.262, 15.381], [3.378, 5.305, 14.626], [1.12, 5.468, 18.116], [3.672, 5.086, 18.708], [0.399, 10.251, 14.439], [4.912, 2.471, 15.771], [10.081, 4.637, 16.1], [8.21, 4.188, 11.518], [3.998, 0.156, 12.123], [7.476, 1.473, 14.299], [4.955, 1.182, 13.884], [4.863, 8.71, 16.273], [3.991, 7.118, 20.117]]}, "structure_after_r2SCAN": {"cell_angstrom": [10.5, 10.5, 29.0], "elements": "O O Si Si O O O O O Si O O O Si Si Si O O Si O Si O O Si O Si O Si O O O O O O O Si Si O Si O Si Si Si O O O Si Si O Si O O O O Si O O Si O O O O O O Si O O O O O Si O Hf O O O O Hf Hf Hf O O O O O Hf O Hf O Hf O O O O Hf Hf O O Hf O O O Hf Hf Hf O O O O Hf O O Hf O O Hf Hf O O O O O O O O Hf O Hf O O O O Hf O O O Hf Hf O Hf O O Hf O O O O O O Ho Gd O Ho O O Ho Ho Ho O Gd O O Ho O", "tags": "01011100010100111110101100111011011000000010000101000001101110110101001122121222111121212111222212121112122211222112112212211112111212212221121211111111111111111111", "positions_angstrom": [[4.548, 9.423, 6.162], [9.847, 3.494, 9.328], [1.286, 8.733, 8.771], [0.644, 2.366, 9.713], [8.739, 8.979, 14.164], [7.009, 9.778, 16.16], [8.358, 1.677, 8.332], [8.595, 7.397, 7.625], [8.01, 4.345, 7.437], [4.351, 5.459, 9.995], [7.079, 8.586, 5.672], [10.031, 9.728, 12.212], [4.397, 6.359, 8.549], [4.321, 5.8, 7.052], [5.396, 7.74, 13.124], [6.173, 0.212, 13.508], [8.846, 8.52, 9.984], [0.792, 7.739, 17.404], [1.294, 7.282, 15.844], [0.946, 1.65, 8.314], [9.349, 7.349, 9.051], [2.76, 8.645, 8.083], [5.989, 1.5, 9.56], [8.074, 2.395, 14.932], [8.089, 6.135, 5.446], [7.242, 4.876, 6.093], [1.496, 8.552, 14.904], [4.544, 2.316, 9.567], [5.299, 5.683, 11.265], [6.336, 0.711, 5.19], [4.474, 8.301, 11.967], [2.776, 5.62, 10.438], [6.229, 2.314, 7.229], [1.442, 9.553, 10.185], [2.313, 4.478, 12.808], [0.662, 1.818, 6.703], [0.393, 9.435, 6.096], [3.767, 2.085, 8.164], [6.037, 2.273, 5.632], [2.039, 2.406, 6.127], [8.977, 3.139, 7.901], [6.831, 1.205, 8.23], [0.688, 10.411, 11.371], [0.237, 0.528, 5.797], [6.647, 10.227, 7.609], [4.456, 2.57, 5.491], [3.451, 2.866, 6.746], [9.343, 4.719, 10.589], [1.895, 8.942, 5.654], [1.815, 4.654, 11.314], [9.952, 2.892, 6.618], [6.951, 3.549, 5.12], [3.434, 4.455, 7.029], [9.718, 8.455, 5.503], [8.378, 7.651, 6.038], [4.738, 3.912, 9.602], [1.731, 3.306, 10.356], [3.227, 8.516, 6.509], [1.74, 0.206, 12.578], [5.821, 9.146, 14.066], [6.868, 7.073, 12.832], [3.613, 6.975, 6.182], [8.405, 3.84, 14.278], [4.686, 6.909, 14.329], [6.135, 9.835, 6.112], [8.892, 5.912, 9.646], [0.512, 7.299, 8.948], [2.8, 6.636, 16.225], [0.296, 9.447, 7.709], [5.799, 5.492, 6.486], [8.321, 8.882, 15.7], [0.078, 1.28, 10.728], [1.384, -0.145, 22.048], [5.219, 8.609, 21.569], [8.475, 8.867, 18.746], [0.016, -0.141, 23.521], [9.281, 6.577, 19.349], [9.221, 1.605, 23.148], [1.383, 6.855, 22.047], [9.221, 8.603, 23.151], [1.294, 3.548, 19.896], [4.146, -0.013, 16.401], [3.675, -0.272, 19.653], [0.243, 2.862, 17.419], [5.264, 6.858, 23.527], [7.674, 6.74, 18.16], [8.076, -0.145, 23.576], [5.125, 5.232, 19.538], [2.496, 1.605, 21.764], [10.143, 4.673, 19.411], [3.166, 1.794, 18.426], [5.891, 1.508, 17.95], [0.016, 6.858, 23.521], [8.076, 3.356, 23.575], [3.968, 8.604, 23.152], [6.632, 6.855, 22.053], [5.192, 3.903, 14.203], [-0.032, 5.111, 21.564], [2.663, -0.114, 17.719], [7.744, 1.605, 21.765], [0.224, 5.084, 11.321], [0.707, -0.281, 18.778], [2.133, 3.426, 17.873], [1.383, 3.355, 22.047], [4.809, 8.54, 19.544], [8.075, 6.854, 23.578], [5.264, -0.143, 23.526], [7.745, 5.106, 21.764], [6.343, 5.143, 17.975], [4.798, 1.421, 19.578], [7.746, 8.604, 21.765], [5.264, 3.357, 23.527], [3.968, 5.104, 23.153], [8.744, 4.809, 17.566], [8.625, 3.5, 19.744], [3.969, 1.604, 23.154], [7.192, -0.218, 18.091], [5.985, 8.298, 17.924], [-0.031, 8.609, 21.564], [5.218, 5.11, 21.57], [1.244, 7.018, 19.92], [0.016, 3.356, 23.519], [2.823, 3.356, 23.575], [9.52, 1.755, 15.375], [1.426, 0.56, 16.294], [7.395, 3.236, 18.234], [5.895, 3.302, 19.819], [6.633, -0.146, 22.054], [6.209, -0.19, 19.895], [6.434, 6.844, 19.941], [8.103, 7.393, 16.314], [2.824, -0.145, 23.576], [2.434, 6.583, 18.337], [-0.032, 1.61, 21.562], [2.497, 8.605, 21.761], [8.45, 1.31, 18.19], [9.22, 5.105, 23.149], [6.632, 3.356, 22.053], [5.217, 1.61, 21.569], [10.225, 0.926, 17.286], [3.356, 8.454, 17.936], [2.823, 6.855, 23.574], [-0.139, 8.36, 19.207], [2.496, 5.105, 21.763], [3.736, 1.618, 10.728], [7.112, 2.746, 16.204], [9.558, 9.717, 16.391], [3.067, 3.412, 16.045], [6.516, -0.107, 11.984], [6.629, 4.842, 12.758], [8.069, 8.803, 11.943], [0.492, 6.07, 15.163], [3.405, 5.042, 14.521], [0.998, 5.171, 17.835], [3.528, 4.798, 18.436], [0.258, 10.14, 14.344], [4.87, 2.191, 15.583], [9.963, 4.398, 15.871], [8.165, 4.115, 11.42], [3.818, -0.105, 11.908], [7.257, 1.246, 14.118], [4.736, 0.936, 13.727], [4.801, 8.488, 16.045], [3.864, 6.825, 19.818]]}, "notes_on_the_results": {"known_limit": "Where our DFT code holds a lanthanide's 4f shell in the core, it uses pslibrary's PAW files with an added f projector. That projector was set by agreement with VASP, so a repeat in VASP isn't wholly independent. "}, "run_times": ["melt and quench of 2 cells with the learned potential PET-MAD, 64 runs (164 atoms): 2,476 to 5,236 s each on 4 vCPUs (AMD EPYC, Intel Xeon).", "r²SCAN relaxation in VASP, 128 runs (164 atoms): 1,748 to 6,874 s each on 16 vCPUs (AMD EPYC, Intel Xeon).", "HSE06 single point in VASP, 4 runs (164 atoms): 1,313 to 2,103 s each on 16 vCPUs (AMD EPYC, Intel Xeon)."]}